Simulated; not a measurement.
{"formula": "ZnSnSbAs", "space_group": "R3m", "property": "Pockels effect", "method": {"name": "r²SCAN perturbation theory for χ⁽²⁾, the Raman tensors and the Born charges, and r²SCAN+rVV10 finite displacements for the vibrations at Γ, in a clamped cell at 0 K and at low optical frequency", "program": "The DFT code, with our own scripts for combining those by Veithen, Gonze and Ghosez's formula", "known_error": "The error of these figures isn't known, since our tests against measurement counted no such run."}, "caution": "Some of these results are doubtful; see the notes after them.", "values": {"largest_r_pm_per_V": null, "largest_n3r_pm_per_V": null, "largest_n3r_over_the_permittivity_along_the_field_pm_per_V": null}, "structure": {"cell": {"a": 4.262, "c": 21.247}, "sites": [["Zn", "3a", 0, 0, 0], ["Sn", "3a", 0, 0, 0.4716], ["Sb", "3a", 0, 0, 0.8686], ["As", "3a", 0, 0, 0.3502]], "relaxed_in": "r²SCAN+rVV10", "starting_structure": "a calculated one from the Alexandria database"}, "ground_state": {"method": "r²SCAN+rVV10", "program": "dft", "energy_above_hull_meV_per_atom": 40, "magnetic_order": "none"}, "notes_on_the_results": {"notes": ["This run failed a check, so its figures are only in these notes, as calculated, and aren't given as values. In r²SCAN+rVV10 the gap is only 0.10 eV, under our limit of 0.3 eV, below which a response of third order may be far off. In r²SCAN+rVV10 the least direct gap is only 0.34 eV, under our limit of 0.7 eV, below which a response of third order depends strongly on the gap, and may not be converged. In r²SCAN+rVV10 the gap is only 0.10 eV, just under our limit of 0.1 eV, below which the response to a field may not be converged.", "The electrons' response keeps r²SCAN's own gap, which is about 0.1 eV on its k-mesh, though a mesh can miss the band edges. The cell is clamped, as above its acoustic resonances, so the part that a piezoelectric strain adds is left out.", "r in pm/V, with its electrons' and its ions' parts in brackets, and x along a and z along c: r₂₂ = −5.01 (−6.10, +1.10), r₅₁ = −4.15 (−4.62, +0.47), r₃₃ = +3.03 (+2.26, +0.77), r₁₃ = −2.41 (−4.52, +2.12), and symmetry gives the rest.", "The largest coefficient for any polarisation of the light and direction of the field is 7.44 pm/V, for light polarised at θ = 63° from z and φ = −30° from x, and a field at θ = 80° from z and φ = −30° from x. The clamped permittivity along that field is 17.6.", "Of that coefficient, taken as positive, the electrons give +8.99 pm/V and the ions −1.54. The ions' largest parts come from the vibrations at 182 cm⁻¹ (−1.09 pm/V, with its kinetic energy 51% on Sn and 49% on Sb), 220 cm⁻¹ (−0.77 pm/V, with 51% on Zn and 49% on As) and 41 cm⁻¹ (+0.63 pm/V, with 32% on Zn, 32% on As, 19% on Sb and 18% on Sn).", "The electrons' refractive index n at low frequency is 3.935 for light polarised across c and 3.894 along it. A field E changes the refractive index n by −n³rE/2.", "The product n³r reaches 451 pm/V, for about the same light and field as r.", "The ratio of n³r to the clamped permittivity along the field reaches 25.6 pm/V, for about the same light and field as r.", "Spin–orbit coupling, which this response leaves out, closes the crystal's calculated gap, and if it closes the real one these values don't hold.", "The remaining notes are on the crystal's structure and ground state.", "In r²SCAN+rVV10, a gap as narrow as this crystal's is often half the real one, or less."]}, "run_times": {"this_property": ["r²SCAN DFPT Raman tensors and χ⁽²⁾ with their ground state (4 atoms, 6×6×6 k-mesh, 10×10×10 k-mesh for the density and further k-points of its own for the field's response): 12 min on 16 vCPUs (AMD EPYC).", "r²SCAN+rVV10 finite-difference Γ-point phonons with their ground state (4 atoms, 392 k-points): 23 s on 16 vCPUs (AMD EPYC).", "r²SCAN DFPT permittivity and Born charges with their ground state (4 atoms, 392 k-points, 2,646-point k-mesh for the density and further k-points of its own for the field's response): 73 s on 16 vCPUs (AMD EPYC).", "Together these used 3.7 vCPU-hours."]}}